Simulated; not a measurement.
{"formula": "Zr6NiSb2", "space_group": "P-62m", "property": "orbital make-up of the electronic states", "method": {"name": "r²SCAN, with Löwdin's projections of the states", "program": "our DFT code", "known_error": "In our tests on 61 crystals, our DFT code and VASP agreed within 0.05 eV on a centre and 1 point on a share nine times in ten, but another choice of orbitals often changes a share by 10 to 60% of itself, and typically moves a centre by 0.1 eV, or by 0.3 for an early metal's d and 0.7 for a metal's p."}, "notes": ["Our DFT code projects the states on free atoms' orbitals, made orthogonal by Löwdin's method, and our own script averages over energy, so counts and shares are approximate.", "A shell's centre is the mean energy of the middle 80% of its filled states, over all its element's atoms, and its marks are the means around their 10% and 90% points. Its count includes its share of the bonds, so a formally empty shell has one too.", "Energies are from the Fermi level, and states are counted down to −12 eV, or −17 for Zr 4d, Sb 5s and Sb 5p. A shell may have gaps between its marks, so its centre is a mean and needn't be a level. Weight in a distant band can pull a mark far out, and the centre too.", "Densities of states are of both spins, and are converged to about 5%, except beside narrow peaks and in dips. Those at the Fermi level are averaged over about 0.1 eV, so beside a steep edge they take in its tail.", "The rest of the states lies in shells that aren't named, such as most elements' outer s, or in no orbital, as between the atoms. Most metals' empty p shells aren't projected on, so their neighbours' counts and shares take in part of that weight.", "These states are calculated without spin–orbit coupling, which would split Sb 5p."], "values": {"filled_shells": {"Zr 4d": {"electrons_per_atom": 3.1, "centre_eV": -1.66, "lower_mark_eV": -4.3, "upper_mark_eV": -0.3}, "Ni 3d": {"electrons_per_atom": 8.7, "centre_eV": -2.55, "lower_mark_eV": -3.0, "upper_mark_eV": -1.4}, "Sb 5s": {"electrons_per_atom": 1.5, "centre_eV": -10.21, "lower_mark_eV": -10.8, "upper_mark_eV": -8.0}, "Sb 5p": {"electrons_per_atom": 3.6, "centre_eV": -3.59, "lower_mark_eV": -5.0, "upper_mark_eV": -1.5}}, "states_at_the_fermi_level_per_eV_per_atom": 0.73, "mean_states_per_eV_per_atom_in_ranges_from_the_fermi_level": {"−1.5 to 0 eV": 1.05, "−0.3 to 0 eV": 0.71, "0 to 0.3 eV": 0.65, "0 to 1.5 eV": 0.73}, "shares_at_the_fermi_level_percent": {"Zr 4d": 82, "Ni 3d": 6, "Sb 5p": 2, "the rest": 9}, "states_at_the_fermi_level_per_eV_per_atom_of_its_element": {"Zr 4d": 0.9, "Ni 3d": 0.42, "Sb 5s": 0.007, "Sb 5p": 0.071}}, "structure": {"cell": {"a": 7.768, "c": 3.679}, "sites": [["Zr", "3f", 0.4032, 0, 0], ["Zr", "3g", 0.7603, 0, 0.5], ["Ni", "1a", 0, 0, 0], ["Sb", "2d", "1/3", "2/3", 0.5]], "relaxed_in": "r²SCAN", "starting_structure": "a calculated one from the Materials Project"}, "ground_state": {"method": "r²SCAN", "program": "our DFT code", "energy_above_hull_meV_per_atom": 0, "magnetic_order": "none"}, "notes_on_the_results": {"notes": ["Within 1.5 eV of the Fermi level the density of states, per eV and atom and averaged over about 0.1 eV, is highest (1.41) at −0.55 eV. It stays above half of that from −1.63 to −0.18 eV, which reaches beyond those 1.5 eV. Within 1.5 eV of the Fermi level it is lowest (0.51) at +0.40 eV."]}, "run_times": {"this_property": ["Our DFT code, r²SCAN single point with density of states (9 atoms, 360 k-points, 1,800-point k-mesh for the density of states): 25 s on 16 vCPUs (AMD EPYC)."]}}